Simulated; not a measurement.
{"formula": "CrPd6Bi", "space_group": "P4/mmm", "property": "altermagnetism and spin splitting", "method": {"name": "r²SCAN", "program": "dft", "known_error": "Its classing of a given order agreed with a second analysis for all 137 antiferromagnets in our tests, so it is as sure as the calculated order and structure."}, "notes": ["In the calculated order, spins are opposed in all of the Cr–Cr pairs at 4.01 Å and in none at 5.67 Å. The real crystal's pattern can be another.", "The values leave out spin–orbit coupling.", "The remaining notes are on the crystal's structure and ground state.", "r²SCAN puts the magnetic metals Cr, Fe and Co too low in energy beside many of their compounds, so one that has been made can seem unstable, most of all where that element is among its competing phases.", "r²SCAN can give a metal moments that are too large, or that the real one lacks, and can choose the wrong order."], "values": {"is_altermagnet": false, "largest_spin_moment_within_a_sphere_μB": 3.45}, "structure": {"cell": {"a": 4.011, "c": 7.94}, "sites": [["Cr", "1a", 0, 0, 0], ["Pd", "1c", 0.5, 0.5, 0], ["Pd", "1d", 0.5, 0.5, 0.5], ["Pd", "4i", 0, 0.5, 0.2377], ["Bi", "1b", 0, 0, 0.5]], "relaxed_in": "r²SCAN", "starting_structure": "a calculated one from the Alexandria database"}, "ground_state": {"method": "r²SCAN", "program": "dft", "energy_above_hull_meV_per_atom": 13, "magnetic_order": "antiferromagnetic"}, "notes_on_the_results": {"notes": ["It isn't an altermagnet, since a translation takes one spin's atoms to the other's, which makes the two spins' bands the same at every k-point. None of the orders that were searched is one."]}}